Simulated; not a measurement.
{"material": "amorphous SiO₂/largely crystalline HfO₂ with an oxide layer of 75% Al and 25% Ho", "family": "dipole layers between amorphous silica and largely crystalline hafnia", "design": {"dopant": "Al", "codopant": "Ho", "share": 25}, "added_cations_1e14_per_cm2": {"Al": 5.44, "Ho": 1.81}, "method": "Learned potentials made this structure. NEP89 quenched the two films, and PET-MAD relaxed them, and then, with every mass set to 25 u, melted the middle of the stack at 5000 K, held it at 3200 K for 4.5 ps, cooled it to 1400 K in 9 ps and then to 100 K, and relaxed it. r²SCAN in our DFT code at 500 eV (PAW, Γ point, dipole correction) then relaxed it for up to 12 steps, towards 0.12 eV/Å. Atoms tagged 0 stayed where the potentials put them, and those tagged 2 moved as one body. The undoped stacks' and crystalline oxides' values were calculated beforehand in our DFT code, with the same PAW files. A threshold shift is the vacuum step of a blank, which is the same stack with a layer of HfO₂, less this stack's. The learned potential is poor for open 4f shells, so it melted Y in place of Ho, and only the DFT relaxation tells the two apart. There Ho is trivalent, with its 4f electrons held in the core, so their levels are left out of the gap.", "check_against_measurements": "This method missed its check: for six elements, differences between mean shifts were 0.32 V off, where 0.25 was allowed and predicting no change gives 0.44. That supports a large change's direction, and not its size. The other quantities are unchecked. Measured with Al alone, in other stacks: +40 mV for each 10¹⁴/cm² (Suarez-Segovia et al., IEEE Electron Device Letters), and +0.12 V for 0.56 nm of its oxide (Zheng et al., IEEE Transactions on Electron Devices, 2022). No measured shift was compared for Ho.", "limits": "There is no silicon channel, gate metal or fixed charge, and the layer was put at the interface by hand. The potentials have no explicit long-range electrostatics. PET-MAD's energies favour large dipoles more than r²SCAN's do, so it probably exaggerates differences between layers. The slab's free faces can set its gap. The melt's height is fixed by an assumed volume for each oxide, which the added thickness mostly repeats.", "note": "This is one small glass. Its step scatters from glass to glass by 0.6 to 1.2 V, depending on the layer, so only the mean of many is a prediction. A state's shares are as our DFT code divides it among the atoms, and another division would give other shares.", "caution": "Some of these results are doubtful; see the notes after them.", "zero_of_the_shifts": "The blank only adds HfO₂ to HfO₂, which should shift nothing, yet its vacuum step lies 0.26 ± 0.05 V from that of the stack with no layer, for an unknown cause. So the zero of these shifts is unsure by about that much, and those from the blank were mostly more negative than the measured ones.", "threshold_shift_of_all_cells_V": {"mean": 0.084, "standard_error": 0.072, "cells": 127, "mean_from_the_stack_with_no_layer": 0.348}, "r2SCAN": {"vacuum_step_hafnia_less_silica_eV": -0.029, "slab_gap_eV": 3.523, "highest_filled_state_shares": {"O": 0.96, "Si": 0.0, "Hf": 0.04, "Ho": 0.0, "Al": 0.0}, "lowest_empty_state_shares": {"O": 0.62, "Si": 0.11, "Hf": 0.16, "Ho": 0.03, "Al": 0.07}, "threshold_shift_V": -1.432, "largest_force_left_eV_per_angstrom": 0.078, "dopants": {"Al": {"effective_coordination_number": 3.98, "oxygen_bond_angstrom": 1.784, "share_of_its_oxygens_on_Si": 0.37, "share_of_its_oxygens_on_Hf": 0.63}, "Ho": {"effective_coordination_number": 4.55, "oxygen_bond_angstrom": 2.227, "share_of_its_oxygens_on_Si": 0.7, "share_of_its_oxygens_on_Hf": 0.6}}, "Si_O_Si_bridges": 41, "oxygens_on_one_Si": 14, "O_O_bonds": 0}, "structure_from_the_learned_potentials": {"cell_angstrom": [10.5, 10.5, 29.0], "elements": "O Si O O O O O O O O O O O Si Si Si O O Si Si O O O O Si Si O Si Si O Si O Si O O O O Si O Si Si O O O Si O O O O O Si O O O O O O O Si O Si O Si O O Si Si Si Si O O O Hf O O Hf Hf O O O O O O O O O O O O Hf O O O Hf O Hf O O O O O O Hf O Hf O O Hf Hf Hf O O Hf O O O Hf Hf O O O O Hf O Hf Hf O Hf O Hf O Hf O O Hf Hf O O O Hf O O O Hf O O Ho Al Al O O O O O O O Al O Al Al Ho O Al O", "tags": "01100111000100001100110111110001100100111000001010010110000111100011001111121122222111212221111211212221112211212222112211212122112221122211121211111111111111111111", "positions_angstrom": [[9.02, 7.674, 6.343], [8.682, 7.319, 12.312], [3.018, 6.904, 10.958], [6.569, 7.898, 8.952], [5.704, 0.952, 7.994], [1.766, 9.712, 12.693], [7.315, 7.302, 13.131], [2.852, 1.651, 9.916], [7.184, 9.766, 6.405], [5.627, 4.313, 5.776], [6.888, 3.154, 7.661], [9.939, 3.412, 12.818], [9.786, 10.264, 6.302], [10.114, 6.482, 6.681], [3.222, 9.884, 6.623], [6.782, 3.162, 6.033], [9.567, 8.758, 12.788], [1.298, 0.972, 18.257], [4.653, 4.762, 7.042], [9.652, 3.538, 6.317], [5.449, 5.997, 10.567], [0.639, 7.939, 10.982], [3.261, 10.345, 8.175], [5.832, 2.749, 10.012], [4.021, 5.644, 11.274], [2.024, 7.817, 10.057], [2.163, 9.478, 10.096], [0.432, 9.357, 11.827], [9.175, 4.836, 8.939], [6.327, 1.685, 5.542], [5.993, 0.391, 6.47], [6.901, 9.763, 10.759], [3.108, 0.124, 12.932], [0.166, 2.249, 6.176], [3.303, 5.57, 6.618], [9.43, 5.964, 12.782], [5.41, 5.811, 8.008], [2.508, 6.942, 7.035], [4.414, 9.88, 12.213], [6.763, 2.62, 11.338], [7.732, 8.753, 9.711], [2.224, 7.022, 8.627], [3.272, 8.268, 6.542], [9.987, 6.098, 8.273], [8.67, 9.215, 6.833], [1.891, 0.118, 6.001], [8.483, 7.697, 10.727], [4.352, 3.371, 7.879], [6.027, 1.392, 12.118], [10.084, 5.055, 5.87], [0.534, 0.724, 6.705], [9.927, 4.695, 10.387], [1.067, 7.062, 6.323], [3.004, 1.697, 12.454], [8.275, 2.174, 11.009], [8.748, 9.251, 8.455], [8.274, 3.358, 5.461], [9.363, 3.619, 7.9], [5.638, 2.512, 8.467], [3.493, 4.093, 10.996], [6.008, 10.297, 12.055], [4.145, 5.804, 12.898], [0.292, 4.306, 11.689], [4.597, 10.316, 5.902], [0.81, 0.624, 8.334], [6.348, 6.304, 9.208], [2.704, 2.665, 11.165], [4.346, 5.438, 16.162], [2.168, 0.381, 9.224], [7.698, 5.417, 9.203], [6.677, 9.826, 13.478], [1.349, 5.198, 12.557], [9.161, 4.124, 19.495], [8.734, 4.192, 17.442], [7.621, 8.453, 19.838], [2.135, 0.757, 23.106], [2.218, 9.853, 19.29], [9.335, 9.461, 17.818], [3.884, 7.156, 23.538], [3.884, 9.963, 23.479], [7.383, 9.965, 23.486], [7.386, 1.906, 23.537], [3.885, 4.714, 23.484], [6.44, 0.179, 18.648], [7.281, 3.744, 19.918], [0.322, 3.099, 19.908], [9.125, 4.76, 21.53], [0.555, 8.678, 19.856], [9.134, 7.482, 21.722], [9.134, 0.76, 23.109], [5.633, 10.008, 21.525], [1.094, 4.224, 17.681], [4.028, 10.384, 16.985], [7.73, 10.371, 17.012], [9.821, 5.895, 19.135], [2.135, 6.008, 23.111], [8.028, 4.254, 14.731], [4.234, 6.916, 15.364], [9.124, 10.009, 21.524], [0.258, 4.912, 15.348], [7.383, 4.716, 23.492], [5.634, 4.76, 21.529], [5.636, 0.759, 23.11], [0.542, 10.423, 15.335], [5.456, 4.699, 19.289], [3.886, 8.746, 19.683], [3.885, 1.904, 23.536], [0.386, 3.345, 22.01], [2.336, 6.138, 14.028], [2.125, 2.747, 19.0], [2.132, 4.756, 21.528], [5.941, 3.227, 17.884], [3.887, 8.594, 22.008], [2.136, 2.229, 21.719], [5.635, 7.481, 21.725], [2.132, 10.005, 21.523], [5.805, 8.505, 18.989], [4.994, 1.388, 18.012], [0.383, 9.964, 23.476], [0.386, 7.156, 23.536], [3.491, 1.061, 19.372], [9.867, 7.022, 17.048], [0.385, 8.593, 22.006], [10.363, 0.26, 11.288], [7.385, 3.35, 22.013], [9.411, 7.892, 19.097], [7.386, 7.158, 23.539], [3.886, 3.345, 22.01], [3.821, 3.595, 19.82], [0.159, 8.611, 16.126], [0.387, 1.905, 23.535], [9.134, 6.01, 23.114], [5.637, 2.232, 21.724], [4.162, 5.322, 17.713], [7.261, 3.192, 16.317], [5.636, 6.009, 23.114], [9.135, 2.233, 21.722], [0.384, 4.714, 23.482], [3.35, 0.059, 14.534], [2.178, 0.626, 16.376], [6.02, 6.561, 18.994], [2.135, 7.479, 21.721], [2.995, 2.502, 17.036], [7.384, 8.598, 22.01], [8.766, 1.64, 16.32], [9.175, 0.964, 13.606], [4.925, 9.133, 15.377], [8.416, 9.834, 13.777], [9.559, 4.697, 14.053], [1.718, 9.167, 17.297], [1.286, 7.573, 14.767], [6.293, 1.297, 16.227], [6.621, 3.943, 12.196], [2.948, 4.774, 15.395], [6.327, 8.766, 16.976], [1.119, 2.998, 11.135], [10.197, 5.282, 17.133], [8.644, 9.344, 15.4], [10.047, 1.352, 15.151], [1.729, 3.682, 16.133], [6.334, 5.405, 13.607], [1.031, 2.282, 15.357], [9.587, 1.703, 12.013], [5.647, 4.625, 15.59]]}, "structure_after_r2SCAN": {"cell_angstrom": [10.5, 10.5, 29.0], "elements": "O Si O O O O O O O O O O O Si Si Si O O Si Si O O O O Si Si O Si Si O Si O Si O O O O Si O Si Si O O O Si O O O O O Si O O O O O O O Si O Si O Si O O Si Si Si Si O O O Hf O O Hf Hf O O O O O O O O O O O O Hf O O O Hf O Hf O O O O O O Hf O Hf O O Hf Hf Hf O O Hf O O O Hf Hf O O O O Hf O Hf Hf O Hf O Hf O Hf O O Hf Hf O O O Hf O O O Hf O O Ho Al Al O O O O O O O Al O Al Al Ho O Al O", "tags": "01100111000100001100110111110001100100111000001010010110000111100011001111121122222111212221111211212221112211212222112211212122112221122211121211111111111111111111", "positions_angstrom": [[9.02, 7.674, 6.343], [8.747, 7.381, 12.28], [3.12, 6.912, 10.923], [6.569, 7.898, 8.952], [5.704, 0.952, 7.994], [1.898, 9.739, 12.646], [7.381, 7.327, 13.1], [2.943, 1.619, 9.879], [7.184, 9.766, 6.405], [5.627, 4.313, 5.776], [6.888, 3.154, 7.661], [10.062, 3.433, 12.721], [9.786, 10.264, 6.302], [10.114, 6.482, 6.681], [3.222, 9.884, 6.623], [6.782, 3.162, 6.033], [9.661, 8.82, 12.71], [1.757, 0.845, 18.166], [4.653, 4.762, 7.042], [9.652, 3.538, 6.317], [5.497, 5.988, 10.581], [0.713, 7.922, 10.982], [3.261, 10.345, 8.175], [5.885, 2.737, 10.007], [4.072, 5.627, 11.298], [2.086, 7.803, 10.064], [2.185, 9.471, 10.082], [0.562, 9.38, 11.774], [9.175, 4.836, 8.939], [6.327, 1.685, 5.542], [5.993, 0.391, 6.47], [6.991, 9.819, 10.708], [3.28, 0.087, 12.879], [0.166, 2.249, 6.176], [3.303, 5.57, 6.618], [9.546, 6.063, 12.716], [5.41, 5.811, 8.008], [2.508, 6.942, 7.035], [4.561, 9.878, 12.093], [6.839, 2.652, 11.335], [7.749, 8.753, 9.696], [2.224, 7.022, 8.627], [3.272, 8.268, 6.542], [9.987, 6.098, 8.273], [8.67, 9.215, 6.833], [1.891, 0.118, 6.001], [8.523, 7.713, 10.691], [4.352, 3.371, 7.879], [6.12, 1.43, 12.137], [10.084, 5.055, 5.87], [0.534, 0.724, 6.705], [9.962, 4.641, 10.332], [1.067, 7.062, 6.323], [3.122, 1.674, 12.423], [8.344, 2.17, 11.0], [8.748, 9.251, 8.455], [8.274, 3.358, 5.461], [9.363, 3.619, 7.9], [5.638, 2.512, 8.467], [3.574, 4.069, 10.965], [6.14, 10.336, 12.024], [4.162, 5.736, 12.921], [0.406, 4.248, 11.554], [4.597, 10.316, 5.902], [0.81, 0.624, 8.334], [6.348, 6.304, 9.208], [2.815, 2.631, 11.131], [4.699, 5.423, 16.149], [2.168, 0.381, 9.224], [7.698, 5.417, 9.203], [6.876, 9.879, 13.425], [1.438, 5.205, 12.321], [9.648, 4.008, 19.289], [9.107, 4.157, 17.234], [8.083, 8.34, 19.678], [2.63, 0.584, 22.922], [2.697, 9.66, 19.111], [9.782, 9.41, 17.699], [4.379, 6.982, 23.354], [4.379, 9.789, 23.295], [7.878, 9.791, 23.302], [7.881, 1.733, 23.353], [4.379, 4.54, 23.3], [6.856, 0.13, 18.578], [7.787, 3.608, 19.731], [0.786, 2.959, 19.747], [9.619, 4.586, 21.346], [1.051, 8.508, 19.67], [9.628, 7.308, 21.539], [9.628, 0.586, 22.925], [6.128, 9.834, 21.341], [1.417, 4.161, 17.504], [4.408, 10.292, 16.92], [8.147, 10.362, 16.982], [10.224, 5.806, 18.954], [2.63, 5.834, 22.927], [8.206, 4.301, 14.606], [4.876, 6.895, 15.421], [9.618, 9.835, 21.341], [0.525, 5.037, 15.046], [7.877, 4.542, 23.308], [6.128, 4.586, 21.346], [6.13, 0.585, 22.926], [0.866, 10.446, 15.237], [5.943, 4.6, 19.166], [4.344, 8.558, 19.518], [4.379, 1.73, 23.352], [0.88, 3.171, 21.827], [2.233, 5.941, 13.996], [2.599, 2.548, 18.987], [2.627, 4.582, 21.344], [6.371, 3.145, 17.763], [4.381, 8.42, 21.824], [2.63, 2.056, 21.535], [6.129, 7.307, 21.541], [2.627, 9.831, 21.339], [6.271, 8.383, 18.864], [5.402, 1.318, 17.944], [0.877, 9.79, 23.292], [0.88, 6.982, 23.352], [3.919, 0.889, 19.304], [10.252, 6.978, 16.893], [0.88, 8.419, 21.823], [10.502, 0.284, 11.206], [7.879, 3.176, 21.83], [9.864, 7.796, 18.947], [7.881, 6.984, 23.355], [4.38, 3.171, 21.826], [4.372, 3.359, 19.65], [0.453, 8.622, 15.993], [0.881, 1.731, 23.352], [9.628, 5.836, 22.93], [6.132, 2.058, 21.541], [4.514, 5.223, 17.698], [7.599, 3.147, 16.177], [6.13, 5.835, 22.93], [9.629, 2.059, 21.538], [0.878, 4.54, 23.298], [3.65, -0.023, 14.451], [2.563, 0.52, 16.265], [6.519, 6.444, 18.773], [2.629, 7.305, 21.537], [3.461, 2.394, 16.989], [7.879, 8.425, 21.827], [9.157, 1.631, 16.244], [9.444, 1.012, 13.571], [5.352, 9.073, 15.327], [8.616, 9.927, 13.746], [9.687, 4.767, 13.9], [2.104, 9.078, 17.084], [1.557, 7.609, 14.586], [6.674, 1.199, 16.133], [6.708, 3.995, 12.159], [3.246, 4.844, 15.412], [6.766, 8.744, 16.895], [1.215, 2.928, 11.04], [10.564, 5.234, 16.94], [8.929, 9.343, 15.313], [10.438, 1.409, 15.067], [2.315, 3.534, 16.171], [6.406, 5.442, 13.615], [1.464, 2.297, 15.278], [9.715, 1.72, 11.94], [5.875, 4.47, 15.521]]}, "notes_on_the_results": {"known_limit": "Where our DFT code holds a lanthanide's 4f shell in the core, it uses pslibrary's PAW files with an added f projector. That projector was set by agreement with VASP, so a repeat in VASP isn't wholly independent. "}, "run_times": ["melt and quench of 2 cells with the learned potential PET-MAD, 64 runs (164 atoms): 3,241 to 6,886 s each on 4 vCPUs (AMD EPYC, Intel Xeon).", "r²SCAN relaxation in our DFT code, 128 runs (164 atoms): 120 to 968 s each on 16 vCPUs (AMD EPYC, Intel Xeon).", "HSE06 single point in our DFT code, 4 runs (164 atoms): 566 to 756 s each on 16 vCPUs (AMD EPYC, Intel Xeon)."]}